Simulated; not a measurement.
{"formula": "Ca2Ir5Si4", "space_group": "Fmmm", "property": "plasma frequency and Fermi velocity", "method": {"name": "r²SCAN", "program": "The DFT code and BoltzTraP2 26.3.1", "known_error": "In our tests on 28 metals, its plasma frequencies missed the measured ones by 13% in the median and were mostly too high, most of all in the magnets Fe and FeSn, at 1.7 and 2.6 times the measured."}, "notes": ["BoltzTraP2 interpolated the bands from 12253 irreducible k-points. The sums over the Fermi surface are at 300 K, without spin–orbit coupling. The plasma frequency is Drude's, unscreened. All electrons are taken to have one mean free path λ, which isn't calculated. Correlations that make electrons heavier are left out."], "structure": {"cell": {"a": 5.624, "b": 9.756, "c": 13.852}, "sites": [["Ca", "8i", 0, 0, 0.3762], ["Ir", "4a", 0, 0, 0], ["Ir", "8e", 0.25, 0.25, 0], ["Ir", "8f", 0.25, 0.25, 0.25], ["Si", "16m", 0, 0.1601, 0.1291]], "relaxed_in": "r²SCAN", "starting_structure": "a calculated one from the Alexandria database"}, "values": {"plasma_frequency_eV": 4.01, "rms_fermi_velocity_1e5_m_per_s": 5.06, "resistivity_times_mean_free_path_1e-16_ohm_m2": 17.5, "lowest_plasma_frequency_eV": 2.02, "highest_plasma_frequency_eV": 5.79, "resistivity_times_mean_free_path_along_best_axis_1e-16_ohm_m2": 9.75, "resistivity_times_mean_free_path_along_worst_axis_1e-16_ohm_m2": 49.3}, "ground_state": {"method": "r²SCAN", "program": "dft", "energy_above_hull_meV_per_atom": 96, "magnetic_order": "none"}, "notes_on_the_results": {"notes": ["The plasma frequency is 5.79 eV along c, 3.27 along a and 2.02 along b, with a root mean square of 4.01. On their own k-mesh, these sums have 0.41 states per eV and atom at the Fermi level.", "The resistivity times λ is 9.75 × 10⁻¹⁶ Ω m² along c, 20.8 along a and 49.3 along b, with a harmonic mean of 17.5."]}, "run_times": {"this_property": ["r²SCAN single point with band energies, 21 runs (11 atoms, 240 k-points): from 10 s (bands at 90 k-points) to 1.7 min (bands at 1,387 k-points) on 16 vCPUs, summing to 9.4 min.", "BoltzTraP2, band interpolation and Boltzmann transport, 4 runs (11 atoms, 4 bands): from 4 s (90 irreducible k-points) to 14 s (1,632 irreducible k-points) on 4 vCPUs (AMD EPYC), summing to 28 s.", "BoltzTraP2, band interpolation and Boltzmann transport, 2 runs (11 atoms, 4 bands): 53 s (4,163 irreducible k-points) and 9.2 min (12,253 irreducible k-points) on 32 vCPUs.", "Together these used 8.0 vCPU-hours."]}}